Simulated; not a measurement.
{"formula": "Ba2Zn3", "space_group": "Cmcm", "property": "plasma frequency and Fermi velocity", "method": {"name": "r²SCAN", "program": "The DFT code and BoltzTraP2 26.3.1", "known_error": "In our tests on 28 metals, its plasma frequencies missed the measured ones by 13% in the median and were mostly too high, most of all in the magnets Fe and FeSn, at 1.7 and 2.6 times the measured."}, "notes": ["BoltzTraP2 interpolated the bands from 818 irreducible k-points. The sums over the Fermi surface are at 300 K, without spin–orbit coupling. The plasma frequency is Drude's, unscreened. All electrons are taken to have one mean free path λ, which isn't calculated. Correlations that make electrons heavier are left out."], "caution": "The crystal's structure or ground state is in some doubt; see the notes after the results.", "structure": {"cell": {"a": 4.579, "b": 29.829, "c": 4.638}, "sites": [["Ba", "4c", 0, 0.0666, 0.25], ["Ba", "4c", 0, 0.8018, 0.25], ["Zn", "4c", 0, 0.3874, 0.25], ["Zn", "4c", 0, 0.4774, 0.25], ["Zn", "4c", 0, 0.6574, 0.25]], "relaxed_in": "r²SCAN", "starting_structure": "a guess, made by putting other elements into a known structure and scaling its cell"}, "values": {"plasma_frequency_eV": 3.09, "rms_fermi_velocity_1e5_m_per_s": 3.76, "resistivity_times_mean_free_path_1e-16_ohm_m2": 22.1, "lowest_plasma_frequency_eV": 2.36, "highest_plasma_frequency_eV": 3.47, "resistivity_times_mean_free_path_along_best_axis_1e-16_ohm_m2": 18.1, "resistivity_times_mean_free_path_along_worst_axis_1e-16_ohm_m2": 36.9}, "ground_state": {"method": "r²SCAN", "program": "dft", "energy_above_hull_meV_per_atom": 33, "magnetic_order": "none"}, "notes_on_the_results": {"notes": ["The plasma frequency is 3.47 eV along c, 3.32 along a and 2.36 along b, with a root mean square of 3.09. On their own k-mesh, these sums have 0.82 states per eV and atom at the Fermi level.", "The resistivity times λ is 18.1 × 10⁻¹⁶ Ω m² along a, 18.7 along c and 36.9 along b, with a harmonic mean of 22.1.", "The remaining notes are on the crystal's structure and ground state.", "The crystal lies 33 meV per atom above another structure of this formula, one from Alexandria in space group Immm."]}, "run_times": {"this_property": ["r²SCAN single point with band energies, 7 runs (10 atoms, 243 k-points): from 7 s (bands at 60 k-points) to 39 s (bands at 320 k-points) on 16 vCPUs, summing to 2.4 min.", "BoltzTraP2, band interpolation and Boltzmann transport, 4 runs (10 atoms, 10 bands): from 3 s (60 irreducible k-points) to 7 s (818 irreducible k-points) on 4 vCPUs (AMD EPYC), summing to 18 s.", "Together these used 40 vCPU-minutes."]}}